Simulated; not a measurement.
{"formula": "CeNpSbN2", "space_group": "I4mm", "property": "magnetic ground state among collinear orders", "method": {"name": "r²SCAN", "program": "dft", "known_error": "On compounds of Ce, Yb and the actinides in our tests, it told rightly whether a magnet has a net moment or is an antiferromagnet in 29 of 41, and gave moments to 30 of 43 that have no magnetic order."}, "notes": ["The moments are spins alone, and a site's is that within a sphere whose radius is about 0.4 of its atom's shortest bond.", "The values with spin–orbit coupling rest on a further run, with no atom moved and the spins started along c. All the others leave it out. A small change in an actinide's spin doesn't show that the coupling matters little.", "The polarisation is averaged over about 0.1 eV.", "r²SCAN leaves the 4f electron of trivalent Ce at the Fermi level, which can make an insulator a metal. A partly filled 4f shell has several states in r²SCAN, and a calculation can end in one that is up to 0.1 eV per atom above the lowest.", "A partly filled 5f shell has several states in r²SCAN, and a calculation can end in one that is up to 0.1 eV per atom above the lowest, with another gap and another ranking of the magnetic orders. In our tests, r²SCAN's volumes for metals with moments on uranium, plutonium or americium ran from 6% too small to 15% too large.", "The moments on neptunium are the spins alone, without the orbital moment, which opposes the spin and is usually as large or larger. The real moments on neptunium, and their order, may be quite different, and in many such metals they vanish.", "DFT can miss strong correlation in the 5f bands of neptunium, so the real states at the Fermi level may be quite different.", "r²SCAN can give a metal moments that are too large, or that the real one lacks, and can choose the wrong order."], "caution": "Some of these results are doubtful; see the notes after them.", "structure": {"cell": {"a": 3.912, "c": 13.087}, "sites": [["Ce", "2a", 0, 0, 0], ["Np", "2a", 0, 0, 0.3277], ["Sb", "2a", 0, 0, 0.6657], ["N", "4b", 0, 0.5, 0.4083]], "relaxed_in": "r²SCAN", "starting_structure": "a calculated one from the Alexandria database"}, "values": {"magnetic_order": "ferromagnetic", "kind_of_order_is_decided_in_this_method": false, "net_moment_μB_per_formula_unit": 2.73, "magnetisation_T": 0.32, "site_moments_μB": {"Ce": 0.12, "Np": [2.45, 2.35], "Sb": -0.06, "N": -0.13}, "spin_polarisation_at_fermi_level_percent": 55, "with_spin_orbit": {"sizes_of_spin_moments_μB": {"Np": {"from": 2.05, "to": 2.22}}, "net_spin_moment_μB_per_formula_unit": 2.31}, "without_it_on_the_same_k_points": {"sizes_of_spin_moments_μB": {"Np": {"from": 2.26, "to": 2.44}}, "net_spin_moment_μB_per_formula_unit": 2.47}, "list_of_orders_from_another_structure_or_filling": [{"order": "spins opposed in 1/4 of the Np–Np pairs at 3.92 Å and 3/4 at 7.06 Å", "energy_meV_per_magnetic_atom": -23}, {"order": "parallel spins", "energy_meV_per_magnetic_atom": 0}, {"order": "spins opposed in none of the Np–Np pairs at 3.92 Å and all at 7.06 Å", "energy_meV_per_magnetic_atom": 9.9}, {"order": "spins opposed in half of the Np–Np pairs at 3.92 Å and half at 7.06 Å", "energy_meV_per_magnetic_atom": 10.4}, {"order": "spins opposed in all of the Np–Np pairs at 3.92 Å and half at 7.06 Å", "energy_meV_per_magnetic_atom": 37}]}, "ground_state": {"method": "r²SCAN", "program": "dft", "energy_above_hull_meV_per_atom": 2}, "notes_on_the_results": {"notes": ["Opposed spins lay about as low or lower in the rougher runs, and that order may not have been relaxed in the structure by which parallel spins then gained, so the kind of order isn't decided.", "By their coarse meshes of k-points, the list's energies can be several meV off.", "This is the lowest state found from ten collinear starts. The list's distances and energies, per Np, are from rougher runs with fewer k-points, on the structure to which parallel spins first relaxed. With the two compared states relaxed and with the full k-points, the best other state of short period (spins opposed in half of the pairs at 3.92 Å and half at 7.06 Å) lies 49 meV per Np higher. An order that turns over less often, as with two layers up and two down, or unevenly, as with one spin in four, lies closer to parallel spins, at +20 meV per Np with the full k-points, but isn't counted as the best other state. The list leaves out the state without moments, which lies at +1041.", "Parallel spins gain 66 meV per Np on leaving the crystal's symmetry, under which the electrons share a degenerate level's orbitals equally. That comes from filling some of those orbitals rather than others, together with the distortion, and mostly from the filling if the atoms hardly move.", "Spin–orbit coupling, which the search of orders leaves out, splits an f shell's levels by itself, so the real crystal may gain nothing by distorting.", "A distortion to a lower symmetry strains the crystal by up to 0.7% and shifts atoms by up to 0.03 Å, which is averaged out in the structure that is given. Before that averaging, half of Np has 4 N (3 at 2.23 and 1 at 2.24 Å) and half has 4 N (1 at 2.20 and 3 at 2.22 Å).", "Another order, which lay 9.9 meV per Np above parallel spins in the rougher runs, has no final run on this state's structure. So their lead may be smaller.", "The list is from before parallel spins gained 66 meV per Np, so its differences hold much of that gain, and aren't couplings of the spins."]}}